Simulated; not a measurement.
{"formula": "RbNiRuBr6", "space_group": "P312", "property": "relaxed structure and formation energy", "method": {"name": "r²SCAN+U+rVV10 (U = 2.4 eV on Ni)", "program": "dft", "known_error": "On oxides and halides with a U in our tests, it missed measured formation enthalpies by 0.03 eV per atom and volumes by 2% on average. Its competing phases and elements may have used any of our builds. Put on one zero, their energies agreed within 0.13 meV per atom in nine of ten, but about one magnetic run in fifty ended in another state."}, "notes": ["A learned potential took the relaxation's first steps, and DFT finished it. No distortion of lower symmetry was looked for, except any that an order of spins or orbitals brings, so the crystal may be unstable against one.", "The hull is built from a list of measured and predicted phases of these elements, in the same method. Most of those were relaxed by a learned potential and then loosely by DFT, which in a few left the potential's cell as it was.", "The energies of the metals with a U, and of O₂, F₂ and Cl₂, each have a shift that is fitted to measured formation enthalpies.", "Our list of phases has no other structure of this formula, so none was compared.", "Its gap is called direct or indirect in the zone of the magnetic cell, which is twice as large as the crystal's primitive cell and folds its bands.", "The calculation leaves out spin–orbit coupling, which is strong on Ru, and can change or remove the moments, and with them the order and any gap.", "r²SCAN+U+rVV10 can choose the wrong magnetic order, or give one to a crystal that really has none."], "caution": "Some of these results are doubtful; see the notes after them.", "values": {"formation_energy_eV_per_atom": -0.806, "energy_above_hull_meV_per_atom": 59, "band_gap_eV": 0.6, "gap_is_direct": true, "least_direct_gap_eV": 0.6, "density_g_per_cm3": 4.27, "volume_Å3_per_atom": 31.34, "magnetic_order": "antiferromagnetic", "kind_of_order_is_decided_in_this_method": true, "net_moment_μB_per_formula_unit": 0.0, "dimensions_of_bonding": 3, "is_polar": false, "nearest_neighbours_Å": {"Ru–Br": 2.51, "Ni–Br": 2.55, "Rb–Br": 3.37}, "neighbours": {"Rb": "6 Br at 3.37 Å [RbBr₆ octahedron, angles 75 to 105°]", "Ni": "6 Br at 2.55 Å [NiBr₆ octahedron, angles 83 to 95°]", "Ru": "6 Br at 2.51 Å [RuBr₆ octahedron, angles 85 to 95°]", "Br": "1 Ru at 2.51 Å, 1 Ni at 2.55 Å (Ru–Br–Ni 96°) and 1 Rb at 3.37 Å"}, "shortest_distances_of_other_pairs_Å": {"Ni–Ru": 3.76}, "lowest_mixture_of_other_formulas": [{"formula": "Rb3Ru2Br9", "space_group": "P6_3/mmc", "share_of_atoms": 0.518, "formation_energy_eV_per_atom": -1.126, "structure_is_by_analogy": true}, {"formula": "NiBr2", "space_group": "R-3m", "share_of_atoms": 0.333, "formation_energy_eV_per_atom": -0.666, "structure_is_from": "the Materials Project"}, {"formula": "RuBr3", "space_group": "Pmmn", "share_of_atoms": 0.148, "formation_energy_eV_per_atom": -0.405, "structure_is_from": "the Materials Project"}], "energy_above_that_mixture_meV_per_atom": 59}, "structure": {"cell": {"a": 6.517, "c": 7.669}, "sites": [["Rb", "1a", 0, 0, 0], ["Ni", "1d", "1/3", "2/3", 0.5], ["Ru", "1f", "2/3", "1/3", 0.5], ["Br", "6l", 0.3668, 0.0047, 0.3122]], "relaxed_in": "r²SCAN+U+rVV10 (U = 2.4 eV on Ni)", "before_relaxation": {"source": "a calculated one from the Alexandria database", "space_group": "P312", "cell": {"a": 6.634, "c": 7.826}, "sites": [["Rb", "1a", 0, 0, 0], ["Ni", "1d", "1/3", "2/3", 0.5], ["Ru", "1f", "2/3", "1/3", 0.5], ["Br", "6l", 0.3718, 0.0041, 0.3176]]}}, "notes_on_the_results": {"notes": ["Through its 6 Br, Ni shares edges with 3 Ru. Through its 6 Br, Ru shares edges with 3 Ni. That count leaves out Rb.", "The formation energy is relative to bcc Rb, Ni's fitted energy, hcp Ru and solid Br₂.", "In its magnetic order, a distortion strains the crystal by up to 0.4% and shifts atoms by up to 0.03 Å, which is averaged out in the structure that is given. Before that averaging, Ru has 6 Br (2 at 2.48, 2 at 2.52 and 2 at 2.53 Å).", "Occupations of the d shells' natural orbitals, out of 1 for each spin, with U = 2.4 eV on Ni: Ni, majority 1.00 × 5 and minority 1.00 × 3, 0.20, 0.19.", "The crystal has moments on Ru, which has no U, and in our tests on such compounds the gap in r²SCAN+U+rVV10 was typically a third of HSE06's."]}, "run_times": {"relaxation_and_ground_state": ["The learned potential PET-OMat, first guess at the structure, which DFT may not use (9 atoms): 9 s on 4 vCPUs (Intel Xeon).", "r²SCAN+U+rVV10 single point, 6 runs (9 atoms, spin-polarised): from 71 s (48 k-points) to 93 s (5×5×5 k-mesh, light settings) on 4 vCPUs (Intel Xeon), summing to 8.0 min.", "r²SCAN+U+rVV10 single point, 5 runs (spin-polarised): from 19 s (9 atoms, 180 k-points, light settings) to 35 s (18 atoms, 75 k-points, light settings) on 16 vCPUs, summing to 2.3 min.", "r²SCAN+U+rVV10 search for the lowest filling of the orbitals (9 atoms, 12 k-points, spin-polarised, light settings): 7.0 min on 4 vCPUs (Intel Xeon).", "r²SCAN+U+rVV10 relaxation (9 atoms, 150 k-points, spin-polarised, 7 steps): 64 s on 16 vCPUs (AMD EPYC).", "r²SCAN+U+rVV10 single point (9 atoms, 5×5×5 k-mesh, light settings): 23 s on 4 vCPUs (Intel Xeon).", "r²SCAN+U+rVV10 single point, 15 runs (spin-polarised): from 8 s (9 atoms, 81 k-points, light settings) to 92 s (18 atoms, 72 k-points) on 16 vCPUs, summing to 8.3 min.", "r²SCAN+U+rVV10 relaxation, 2 runs (spin-polarised): 40 s (9 atoms, 60 k-points, 8 steps) and 48 s (18 atoms, 36 k-points, 5 steps) on 16 vCPUs (Intel Xeon).", "r²SCAN+U+rVV10 single point with band energies, 2 runs (18 atoms, 72 k-points, spin-polarised): 54 s (bands at 79 k-points) and 77 s (bands at 15 k-points) on 16 vCPUs.", "Together these used 5.1 vCPU-hours."]}}